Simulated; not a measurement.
{"formula": "ZnSO4·7H2O", "space_group": "P2_12_12_1", "property": "the elastic constants, and the bulk, shear and Young's moduli", "method": {"name": "small strains, starting from the crystal as relaxed in SCAN", "program": "VASP 6.6.1", "run_in": "SCAN", "as_run": ["VASP strained the relaxed crystal, in SCAN."], "in_general": "The cell is strained slightly along each independent direction, its atoms are relaxed, and the elastic constants are read from the stresses, in the ground state's own method and magnetic order. The moduli are Hill's means for a dense polycrystal at 0 K. They say how a perfect crystal gives at first, and nothing of when it yields or breaks. Our DFT code, VASP or ABINIT gives the forces and stresses, and our own scripts fit the constants to them. Outside our DFT code they also relax the atoms, and they correct VASP's stress for its cutoff.", "caveats": ["The moduli of chains, molecules or separate atoms can depend strongly on how dispersion forces are treated. In our tests on seven such crystals, rVV10 multiplied r²SCAN's bulk modulus by 1.0 to 2.1, most in a noble gas and least in those with hydrogen bonds."]}, "notes": ["VASP strained the relaxed crystal, in SCAN.", "The moduli of chains, molecules or separate atoms can depend strongly on how dispersion forces are treated. In our tests on seven such crystals, rVV10 multiplied r²SCAN's bulk modulus by 1.0 to 2.1, most in a noble gas and least in those with hydrogen bonds."], "caution": "Some of these results are doubtful; see the notes after them.", "structure": {"cell": {"a": 6.687, "b": 11.766, "c": 11.908}, "sites": [["Zn", "4a", 0.0397, 0.0821, 0.3951], ["H", "4a", -0.0125, 0.517, 0.3668], ["H", "4a", 0.0173, 0.8964, 0.5258], ["H", "4a", 0.0257, 0.6373, 0.8882], ["H", "4a", 0.05, 0.5655, 0.4836], ["H", "4a", 0.1026, 0.2681, 0.2791], ["H", "4a", 0.1313, 0.7661, 0.197], ["H", "4a", 0.0938, 0.9043, -0.0027], ["H", "4a", 0.2264, 0.5824, 0.9386], ["H", "4a", 0.1675, 0.7788, 0.9662], ["H", "4a", 0.1994, 0.8798, 0.4449], ["H", "4a", 0.1882, 0.4211, 0.7249], ["H", "4a", 0.198, 0.9188, 0.7239], ["H", "4a", 0.2438, 0.5449, 0.682], ["H", "4a", 0.2541, 0.9538, 0.2463], ["S", "4a", 0.0032, 0.2216, 0.8226], ["O", "4a", -0.0005, 0.2436, 0.3325], ["O", "4a", 0.0173, 0.3474, 0.8245], ["O", "4a", 0.064, 0.4992, 0.4348], ["O", "4a", 0.0693, 0.1744, 0.9305], ["O", "4a", 0.0696, 0.9185, 0.4526], ["O", "4a", 0.1091, 0.6307, 0.9554], ["O", "4a", 0.134, 0.1774, 0.7305], ["O", "4a", 0.2043, 0.6867, 0.7002], ["O", "4a", 0.1916, 0.0297, 0.2437], ["O", "4a", 0.1928, 0.8598, 0.9548], ["O", "4a", 0.2368, 0.5368, 0.1683]], "relaxed_in": "SCAN", "starting_structure": "a measured one from the Crystallography Open Database"}, "values": {"bulk_modulus_in_GPa": 28, "shear_modulus_in_GPa": 11, "Young's_modulus_in_GPa": 28}, "notes_on_the_results": {"notes": ["Elastic constants in GPa (atoms relaxed under strains of about 1%, x along a and y in the plane of a and b): C₁₁ = 34.9, C₁₂ = 22.9, C₁₃ = 23.3, C₂₂ = 43.4, C₂₃ = 20.8, C₃₃ = 36.0, C₄₄ = 11.4, C₅₅ = 10.9, C₆₆ = 19.4.", "A polycrystal, by Hill's mean: bulk modulus 27.5 GPa, shear modulus 10.7 GPa, Young's modulus 28.5 GPa, Poisson's ratio 0.33.", "The constants are rough, as a strained cell's atoms didn't fully settle."], "on_the_method": {"caveats": ["The constants are rough, as a strained cell's atoms didn't fully settle."]}}, "run_times": {"this_calculation": ["The learned potential PET-OMat, finite-difference Hessian to precondition DFT's relaxation, 7 runs (108 atoms): 38 s to 1.9 min each on 4 vCPUs, summing to 11 min.", "VASP, SCAN relaxation in a fixed cell for the elastic constants, 5 runs (108 atoms, 24 k-points): from 2.9 h (17 steps) to 5.8 h (23 steps) on 32 vCPUs (AMD EPYC), summing to 21 h.", "VASP, SCAN relaxation in a fixed cell for the elastic constants, unconverged, 2 runs (108 atoms, 24 k-points, 26 steps): 6.2 to 7.0 h each on 32 vCPUs (AMD EPYC).", "VASP, SCAN single point for the elastic constants, 2 runs (108 atoms, 24 k-points): 27 to 40 min each on 16 vCPUs (AMD EPYC).", "Together these used 1101 vCPU-hours."]}}